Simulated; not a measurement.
{"formula": "Rb2BaInAs2", "space_group": "Pmc2_1", "property": "relaxed structure and formation energy", "method": {"name": "r²SCAN+rVV10", "program": "dft"}, "notes": ["A learned potential took the relaxation's first steps, and DFT finished it. No distortion of lower symmetry was looked for, except any that an order of spins or orbitals brings, so the crystal may be unstable against one.", "The hull is built from a list of measured and predicted phases of these elements, in the same method. Most of those were relaxed by a learned potential and then loosely by DFT, which in a few left the potential's cell as it was.", "The states at the Fermi level are averaged over about 0.1 eV.", "A label such as Rb1 counts that element's sites, in the structure's order.", "The formation energy is relative to bcc Rb, bcc Ba, fcc In and grey As.", "Our list of phases has no other structure of this formula, so none was compared."], "structure": {"cell": {"a": 4.624, "b": 9.53, "c": 9.212}, "sites": [["Rb", "2a", 0, 0.1796, 0], ["Rb", "2b", 0.5, 0.0834, 0.3217], ["Ba", "2a", 0, 0.456, 0.3961], ["In", "2b", 0.5, 0.3116, 0.7005], ["As", "2a", 0, 0.1712, 0.6113], ["As", "2b", 0.5, 0.4174, 0.1254]], "relaxed_in": "r²SCAN+rVV10", "before_relaxation": {"source": "a calculated one from the Alexandria database", "space_group": "Pmc2_1", "cell": {"a": 4.752, "b": 9.754, "c": 9.251}, "sites": [["Rb", "2a", 0, 0.1793, 0], ["Rb", "2b", 0.5, 0.0869, 0.326], ["Ba", "2a", 0, 0.4537, 0.3933], ["In", "2b", 0.5, 0.3144, 0.6988], ["As", "2a", 0, 0.1755, 0.6135], ["As", "2b", 0.5, 0.4168, 0.1179]]}}, "values": {"formation_energy_eV_per_atom": -0.763, "energy_above_hull_meV_per_atom": 39, "cohesive_energy_eV_per_atom": 2.87, "band_gap_eV": 0.0, "states_at_fermi_level_per_eV_per_atom": 0.23, "unenhanced_sommerfeld_coefficient_mJ_per_K2_per_mol_of_atoms": 0.54, "density_g_per_cm3": 4.69, "volume_Å3_per_atom": 33.83, "magnetic_order": "none", "dimensions_of_bonding": 3, "is_polar": true, "nearest_neighbours_Å": {"In–As": 2.67, "Ba–As": 3.36, "Rb–As": 3.44}, "neighbours": {"Rb1": "4 As (2 at 3.44, 1 at 3.50 and 1 at 3.58 Å) [RbAs₄, with angles of 85, 106, 111 and 122°]", "Rb2": "5 As (2 at 3.63, 1 at 3.66 and 2 at 3.87 Å) and 4 Rb (2 at 3.79 and 2 at 3.87 Å)", "Ba": "5 As (3 at 3.36 and 2 at 3.42 Å) [distorted BaAs₅ square pyramid]", "In": "3 As (1 at 2.67 and 2 at 2.80 Å) [InAs₃ trigonal pyramid]", "As1": "2 In at 2.80 Å (112° apart), 1 Ba at 3.36 Å and 6 Rb at 3.50 to 3.87 Å", "As2": "1 In at 2.67 Å, 4 Ba (2 at 3.36 and 2 at 3.42 Å) and 3 Rb (2 at 3.44 and 1 at 3.66 Å)"}, "shortest_distances_of_other_pairs_Å": {"Rb–Ba": 3.6, "Ba–In": 3.67, "Rb–In": 3.81}, "lowest_mixture_of_other_formulas": [{"formula": "Ba3InAs3", "space_group": "Pnma", "share_of_atoms": 0.389, "formation_energy_eV_per_atom": -1.234, "structure_is_from": "the Materials Project"}, {"formula": "Rb6InAs3", "space_group": "P2_1/m", "share_of_atoms": 0.353, "formation_energy_eV_per_atom": -0.555, "structure_is_by_analogy": true}, {"formula": "Rb3InAs2", "space_group": "Ibam", "share_of_atoms": 0.182, "formation_energy_eV_per_atom": -0.586, "structure_is_from": "OQMD"}, {"formula": "Rb2In3", "space_group": "I4/mmm", "share_of_atoms": 0.076, "formation_energy_eV_per_atom": -0.262, "structure_is_from": "the Materials Project"}], "energy_above_that_mixture_meV_per_atom": 39}, "notes_on_the_results": {"notes": ["Through its 5 As, Ba shares edges with 4 Ba and 2 In, and corners with 4 Ba (Ba–As–Ba 152°) and 2 In. Through its 3 As, In shares edges with 2 Ba, and corners with 2 Ba and 2 In (In–As–In 112°). That count leaves out Rb.", "No moments survive from a start with parallel spins.", "It has no gap, as the valence and conduction bands overlap, by at least 0.51 eV."], "on_the_method": {"known_error": "On compounds with a large volume per atom in our tests, it missed measured formation enthalpies by 0.06 eV per atom and volumes by 1.7% on average. Its competing phases and elements may have used any of our builds. Put on one zero, their energies agreed within 0.13 meV per atom in nine of ten, but about one magnetic run in fifty ended in another state."}}, "run_times": {"relaxation_and_ground_state": ["The learned potential PET-MAD, first guess at the structure, which DFT may not use (12 atoms): 10 s on 4 vCPUs (Intel Xeon).", "r²SCAN+rVV10 single point, 2 runs (12 atoms): 26 s (84 k-points, light settings) and 48 s (24 k-points, spin-polarised) on 4 vCPUs (Intel Xeon).", "r²SCAN+rVV10 single point, 2 runs (12 atoms): 17 s (84 k-points, spin-polarised, light settings) and 19 s (224 k-points) on 16 vCPUs (Intel Xeon).", "r²SCAN+rVV10 relaxation (12 atoms, 90 k-points, 6 steps): 16 s on 16 vCPUs (Intel Xeon).", "r²SCAN+rVV10 single point with band energies, 4 runs (12 atoms, 108 k-points): from 15 s (bands at 11 k-points) to 60 s (bands at 349 k-points) on 16 vCPUs (Intel Xeon), summing to 2.1 min.", "Together these used 53 vCPU-minutes."]}}